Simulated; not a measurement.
{"material": "amorphous SiO₂/largely crystalline HfO₂ with an oxide layer of 75% P and 25% Sr", "family": "dipole layers between amorphous silica and largely crystalline hafnia", "design": {"dopant": "Sr", "codopant": "P", "share": 75}, "added_cations_1e14_per_cm2": {"P": 5.44, "Sr": 1.81}, "method": "Learned potentials made this structure. NEP89 quenched the two films, and PET-MAD relaxed them, and then, with every mass set to 25 u, melted the middle of the stack at 5000 K, held it at 3200 K for 4.5 ps, cooled it to 1400 K in 9 ps and then to 100 K, and relaxed it. r²SCAN at 500 eV (PAW, Γ point, dipole correction) then relaxed it for up to 12 steps, towards 0.12 eV/Å. Atoms tagged 0 stayed where the potentials put them, and those tagged 2 moved as one body. The undoped stacks' and crystalline oxides' values were calculated beforehand in the DFT code, with the same PAW files. A threshold shift is the vacuum step of a blank, which is the same stack with a layer of HfO₂, less this stack's. In trials with P alone, no chain of bonds joined the silica to the hafnia in 3 of 16 cells. The shift of such a cell is that of two separate faces with the oxide between them, and not of a bonded gate stack.", "check_against_measurements": "This method missed its check: for six elements, differences between mean shifts were 0.32 V off, where 0.25 was allowed and predicting no change gives 0.44. That supports a large change's direction, and not its size. The other quantities are unchecked. No measured shift was compared for P. Measured with Sr alone, in other stacks: the most negative of five caps of unknown dose (Kirsch et al., Applied Physics Letters, 2008), whose shifts were 0.25 to 0.6 V in size (Sivasubramani et al., VLSI Symposium 2007).", "limits": "There is no silicon channel, gate metal or fixed charge, and the layer was put at the interface by hand. The potentials have no explicit long-range electrostatics. PET-MAD's energies favour large dipoles more than r²SCAN's do, so it probably exaggerates differences between layers. The slab's free faces can set its gap. The melt's height is fixed by an assumed volume for each oxide, which the added thickness mostly repeats.", "note": "This is one small glass. Its step scatters from glass to glass by 0.6 to 1.2 V, depending on the layer, so only the mean of many is a prediction. A state's shares are as the DFT code divides it among the atoms, and another division would give other shares.", "zero_of_the_shifts": "The blank only adds HfO₂ to HfO₂, which should shift nothing, yet its vacuum step lies 0.26 ± 0.05 V from that of the stack with no layer, for an unknown cause. So the zero of these shifts is unsure by about that much, and those from the blank were mostly more negative than the measured ones.", "threshold_shift_of_all_cells_V": {"mean": -0.526, "standard_error": 0.096, "cells": 126, "mean_from_the_stack_with_no_layer": -0.262}, "r2SCAN": {"vacuum_step_hafnia_less_silica_eV": -1.046, "slab_gap_eV": 4.128, "highest_filled_state_shares": {"Si": 0.0, "O": 0.96, "Hf": 0.02, "Sr": 0.0, "P": 0.01}, "lowest_empty_state_shares": {"Si": 0.0, "O": 0.39, "Hf": 0.61, "Sr": 0.0, "P": 0.0}, "threshold_shift_V": -0.738, "largest_force_left_eV_per_angstrom": 0.049, "dopants": {"P": {"effective_coordination_number": 3.88, "oxygen_bond_angstrom": 1.538, "share_of_its_oxygens_on_Si": 0.14, "share_of_its_oxygens_on_Hf": 0.59}, "Sr": {"effective_coordination_number": 4.85, "oxygen_bond_angstrom": 2.556, "share_of_its_oxygens_on_Si": 0.36, "share_of_its_oxygens_on_Hf": 0.27}}, "Si_O_Si_bridges": 45, "oxygens_on_one_Si": 6, "O_O_bonds": 0}, "structure_from_the_learned_potentials": {"cell_angstrom": [10.5, 10.5, 30.0], "elements": "Si Si Si O O Si O Si O O O O O Si O Si O Si O O O Si O O Si O O O O O Si Si Si O Si Si O Si O O O O Si O Si O O O O O Si Si O O O Si Si O O O Si O O Si O O O O O O O O O O Hf O Hf Hf Hf O O Hf O O O O O O Hf Hf O Hf Hf O O Hf Hf O O Hf Hf Hf O O O Hf O Hf O Hf Hf O O O O O Hf O O Hf O O O O O O O O O O Hf O O O O O Hf O O Hf O O O Hf Sr O O O P O P O O O O P O O O P O O Sr O O O O P P", "tags": "0111111110000101010111011111001000110011111001111100000000010000100101112111222211211221122121221212212121112212111211221111212112112221212222211111111111111111111111111", "positions_angstrom": [[6.223, 4.49, 6.5], [6.427, 4.284, 9.589], [8.59, 2.408, 10.421], [4.32, 2.618, 12.575], [0.36, 5.868, 11.743], [1.474, 5.725, 10.558], [0.994, 4.983, 9.224], [10.161, 7.234, 12.254], [0.321, 7.696, 13.668], [4.187, 0.811, 5.849], [7.568, 8.087, 5.951], [6.368, 3.982, 8.027], [7.666, 4.291, 5.752], [5.074, 3.82, 13.4], [9.73, 7.758, 7.432], [4.753, 1.152, 12.03], [4.166, 2.169, 8.043], [7.573, 0.374, 12.055], [9.373, 4.705, 7.686], [8.74, 1.484, 11.761], [3.91, 0.034, 12.859], [2.856, 9.288, 12.654], [4.89, 8.663, 6.304], [8.002, 9.536, 12.849], [7.404, 8.031, 12.633], [7.066, 5.763, 9.811], [6.636, 7.945, 11.212], [7.037, 10.415, 10.613], [3.679, 10.112, 8.142], [10.27, 10.38, 7.159], [7.52, 0.181, 9.118], [9.988, 9.17, 8.173], [6.169, 7.696, 6.76], [6.127, 0.39, 8.324], [6.211, 7.145, 9.859], [4.295, 5.343, 11.03], [9.416, 6.224, 5.402], [9.2, 7.764, 5.897], [9.827, 3.369, 10.105], [2.736, 5.006, 11.249], [4.594, 4.387, 17.534], [10.402, 8.368, 11.115], [1.319, 8.607, 10.301], [8.571, 9.499, 8.85], [10.389, 3.931, 8.698], [4.675, 6.708, 10.216], [8.42, 1.524, 9.069], [7.236, 3.268, 10.543], [1.999, 7.172, 10.113], [3.224, 7.786, 12.837], [9.216, 4.729, 6.056], [3.746, 9.859, 6.522], [6.428, 7.874, 8.383], [5.076, 3.48, 5.894], [2.205, 9.547, 5.982], [0.645, 10.102, 5.826], [0.906, 2.618, 6.157], [0.977, 9.071, 8.793], [0.717, 1.18, 5.354], [4.909, 4.168, 10.113], [3.995, 2.358, 6.423], [5.842, 6.102, 6.461], [2.51, 2.918, 6.031], [4.596, 0.791, 8.805], [4.519, 0.981, 10.422], [0.59, 2.769, 7.777], [10.373, 3.712, 5.48], [2.197, 9.628, 11.176], [10.183, 8.895, 5.131], [6.544, 7.684, 13.976], [6.242, 1.023, 12.67], [4.96, 5.198, 12.513], [9.739, 4.698, 23.047], [3.423, 9.933, 17.194], [8.01, 4.935, 19.081], [0.635, 3.906, 15.086], [0.99, 0.563, 23.34], [6.239, 8.471, 24.437], [2.735, 3.225, 24.439], [6.239, 9.945, 23.048], [2.913, 10.451, 19.591], [9.806, 1.704, 20.62], [6.238, 1.973, 22.854], [7.811, 8.655, 20.744], [5.143, 8.666, 20.563], [4.487, 1.928, 24.812], [0.989, 1.933, 24.812], [4.729, 0.825, 21.27], [5.783, 2.906, 20.966], [9.739, 3.227, 24.439], [2.74, 9.948, 23.053], [9.52, 7.597, 20.764], [6.236, 3.223, 24.439], [6.329, 4.681, 20.052], [0.989, 7.181, 24.813], [9.742, 8.476, 24.441], [9.997, 0.05, 17.13], [2.739, 1.975, 22.854], [5.72, 2.014, 16.439], [4.488, 0.561, 23.339], [4.486, 5.81, 23.332], [5.971, 3.966, 15.986], [6.242, 7.221, 22.85], [4.358, 6.224, 21.217], [7.985, 1.928, 24.81], [7.253, 1.624, 17.643], [4.225, 4.05, 14.782], [2.756, 1.68, 20.624], [7.99, 7.178, 24.806], [0.988, 5.814, 23.336], [6.376, 10.218, 20.454], [0.985, 4.375, 24.866], [8.045, 6.099, 21.216], [0.843, 8.357, 20.849], [1.082, 9.708, 18.087], [4.487, 4.369, 24.86], [0.587, 4.644, 19.548], [1.083, 2.893, 20.278], [9.745, 1.977, 22.855], [2.74, 8.474, 24.439], [2.837, 8.082, 18.886], [3.98, 3.315, 20.987], [0.736, 1.741, 16.509], [9.16, 3.659, 20.042], [7.987, 4.371, 24.861], [9.679, 6.191, 19.225], [9.741, 9.948, 23.052], [8.022, 0.794, 21.278], [9.245, 1.094, 18.783], [6.238, 4.695, 23.047], [2.556, 7.346, 20.739], [0.936, 0.699, 21.269], [4.49, 7.176, 24.806], [2.738, 7.225, 22.852], [9.749, 7.227, 22.853], [6.315, 1.654, 19.473], [7.988, 5.81, 23.335], [1.203, 5.828, 21.093], [2.736, 4.697, 23.05], [7.988, 0.56, 23.339], [4.491, 9.618, 24.864], [7.987, 9.62, 24.865], [0.991, 9.623, 24.869], [6.154, 6.994, 20.735], [3.446, 1.188, 15.67], [10.326, 9.539, 15.35], [8.863, 8.727, 17.806], [1.776, 9.74, 13.883], [0.923, 8.705, 14.737], [2.442, 3.559, 16.667], [0.828, 3.291, 16.414], [8.612, 6.973, 12.543], [2.493, 4.898, 18.792], [3.313, 2.456, 18.654], [6.677, 9.753, 18.392], [7.374, 8.47, 17.839], [0.143, 3.952, 17.619], [6.825, 5.898, 15.785], [8.332, 0.724, 16.334], [2.588, 9.545, 18.386], [1.726, 7.871, 15.66], [6.985, 7.161, 18.622], [2.725, 6.039, 14.449], [6.516, 3.594, 14.058], [6.81, 8.324, 16.362], [7.517, 3.686, 17.522], [4.662, 7.172, 15.542], [3.273, 3.832, 18.014], [6.129, 7.202, 15.413]]}, "structure_after_r2SCAN": {"cell_angstrom": [10.5, 10.5, 30.0], "elements": "Si Si Si O O Si O Si O O O O O Si O Si O Si O O O Si O O Si O O O O O Si Si Si O Si Si O Si O O O O Si O Si O O O O O Si Si O O O Si Si O O O Si O O Si O O O O O O O O O O Hf O Hf Hf Hf O O Hf O O O O O O Hf Hf O Hf Hf O O Hf Hf O O Hf Hf Hf O O O Hf O Hf O Hf Hf O O O O O Hf O O Hf O O O O O O O O O O Hf O O O O O Hf O O Hf O O O Hf Sr O O O P O P O O O O P O O O P O O Sr O O O O P P", "tags": "0111111110000101010111011111001000110011111001111100000000010000100101112111222211211221122121221212212121112212111211221111212112112221212222211111111111111111111111111", "positions_angstrom": [[6.223, 4.49, 6.5], [6.361, 4.303, 9.582], [8.532, 2.437, 10.414], [4.381, 2.75, 12.438], [0.288, 5.895, 11.715], [1.43, 5.75, 10.567], [1.001, 4.972, 9.235], [10.103, 7.263, 12.242], [0.294, 7.727, 13.636], [4.187, 0.811, 5.849], [7.568, 8.087, 5.951], [6.368, 3.982, 8.027], [7.666, 4.291, 5.752], [5.069, 3.98, 13.267], [9.73, 7.758, 7.432], [4.726, 1.232, 12.006], [4.166, 2.169, 8.043], [7.54, 0.406, 12.06], [9.373, 4.705, 7.686], [8.688, 1.531, 11.764], [3.768, 0.236, 12.87], [2.779, 9.431, 12.653], [4.89, 8.663, 6.304], [7.973, 9.559, 12.834], [7.357, 8.068, 12.594], [7.002, 5.773, 9.833], [6.605, 7.99, 11.169], [7.033, 10.446, 10.61], [3.679, 10.112, 8.142], [10.27, 10.38, 7.159], [7.521, 0.187, 9.115], [9.988, 9.17, 8.173], [6.169, 7.696, 6.76], [6.127, 0.39, 8.324], [6.174, 7.17, 9.842], [4.244, 5.432, 10.945], [9.416, 6.224, 5.402], [9.2, 7.764, 5.897], [9.766, 3.403, 10.091], [2.708, 5.078, 11.277], [4.358, 4.635, 17.293], [10.358, 8.405, 11.11], [1.285, 8.641, 10.314], [8.571, 9.499, 8.85], [10.389, 3.931, 8.698], [4.611, 6.791, 10.124], [8.408, 1.538, 9.067], [7.148, 3.26, 10.525], [1.954, 7.2, 10.139], [3.221, 7.954, 12.865], [9.216, 4.729, 6.056], [3.746, 9.859, 6.522], [6.428, 7.874, 8.383], [5.076, 3.48, 5.894], [2.205, 9.547, 5.982], [0.645, 10.102, 5.826], [0.906, 2.618, 6.157], [0.977, 9.071, 8.793], [0.717, 1.18, 5.354], [4.813, 4.238, 10.019], [3.995, 2.358, 6.423], [5.842, 6.102, 6.461], [2.51, 2.918, 6.031], [4.596, 0.791, 8.805], [4.508, 0.981, 10.413], [0.59, 2.769, 7.777], [10.373, 3.712, 5.48], [2.149, 9.7, 11.152], [10.183, 8.895, 5.131], [6.422, 7.724, 13.875], [6.188, 1.014, 12.676], [5.02, 5.339, 12.362], [9.478, 5.077, 22.756], [3.309, 10.23, 16.951], [7.78, 5.277, 18.803], [0.357, 4.281, 14.801], [0.729, 0.942, 23.049], [5.978, 8.85, 24.146], [2.474, 3.604, 24.148], [5.978, 10.324, 22.757], [2.7, 10.73, 19.34], [9.552, 2.064, 20.341], [5.977, 2.352, 22.563], [7.55, 9.02, 20.507], [4.875, 8.99, 20.25], [4.226, 2.307, 24.521], [0.727, 2.312, 24.521], [4.454, 1.169, 20.997], [5.527, 3.257, 20.662], [9.477, 3.606, 24.148], [2.479, 10.327, 22.763], [9.26, 7.955, 20.458], [5.974, 3.602, 24.148], [6.091, 5.018, 19.764], [0.728, 7.56, 24.522], [9.48, 8.855, 24.15], [9.808, 0.379, 16.838], [2.478, 2.354, 22.563], [5.537, 2.267, 16.245], [4.227, 0.94, 23.048], [4.225, 6.188, 23.042], [5.843, 4.213, 15.861], [5.98, 7.6, 22.559], [4.097, 6.562, 20.934], [7.723, 2.307, 24.52], [7.064, 1.824, 17.429], [4.131, 4.209, 14.581], [2.493, 1.998, 20.321], [7.728, 7.557, 24.515], [0.727, 6.193, 23.046], [6.1, 10.552, 20.218], [0.723, 4.754, 24.575], [7.797, 6.446, 20.919], [0.58, 8.706, 20.536], [0.93, 10.09, 17.744], [4.226, 4.748, 24.569], [0.353, 4.988, 19.271], [0.831, 3.232, 19.995], [9.483, 2.356, 22.565], [2.478, 8.852, 24.148], [2.59, 8.383, 18.579], [3.722, 3.642, 20.638], [0.463, 2.086, 16.18], [8.928, 4.006, 19.777], [7.726, 4.75, 24.571], [9.442, 6.518, 18.939], [9.48, 10.327, 22.762], [7.763, 1.175, 20.991], [9.039, 1.407, 18.494], [5.976, 5.074, 22.756], [2.309, 7.722, 20.455], [0.676, 1.045, 20.973], [4.229, 7.555, 24.515], [2.476, 7.604, 22.561], [9.488, 7.606, 22.562], [6.049, 1.956, 19.213], [7.726, 6.189, 23.044], [0.968, 6.186, 20.8], [2.474, 5.076, 22.76], [7.727, 0.938, 23.048], [4.23, 9.997, 24.573], [7.726, 9.999, 24.574], [0.73, 10.002, 24.578], [5.889, 7.322, 20.457], [3.32, 1.495, 15.446], [10.139, 9.64, 15.192], [8.695, 9.05, 17.669], [1.632, 9.858, 13.811], [0.799, 8.824, 14.679], [2.194, 3.902, 16.348], [0.568, 3.635, 16.11], [8.558, 7.002, 12.542], [2.247, 5.198, 18.496], [2.986, 2.726, 18.322], [6.482, 10.088, 18.142], [7.207, 8.802, 17.64], [-0.09, 4.276, 17.338], [6.851, 6.12, 15.816], [8.101, 0.922, 16.059], [2.413, 9.858, 18.1], [1.605, 8.057, 15.651], [6.775, 7.508, 18.406], [2.611, 6.198, 14.435], [6.493, 3.819, 13.98], [6.688, 8.603, 16.154], [7.339, 3.886, 17.346], [4.614, 7.208, 15.52], [3.005, 4.12, 17.722], [6.07, 7.347, 15.35]]}, "run_times": ["melt and quench of 2 cells with the learned potential PET-MAD, 64 runs (169 atoms): 3,320 to 8,867 s each on 4 vCPUs (AMD EPYC).", "r²SCAN relaxation, 127 runs (169 atoms): 142 to 1,340 s each on 16 vCPUs (AMD EPYC, Intel Xeon).", "HSE06 single point, 4 runs (169 atoms): 420 to 1,516 s each on 16 vCPUs (AMD EPYC, Intel Xeon)."]}